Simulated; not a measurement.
{"formula": "Na5InCl8", "space_group": "Cmmm", "property": "band gap", "method": {"name": "HSE06, without phonons or spin–orbit coupling, but for the values that name the coupling", "program": "dft"}, "notes": ["Coordinates of k are in the reciprocal axes of the conventional cell."], "structure": {"cell": {"a": 7.794, "b": 11.107, "c": 7.891}, "sites": [["Na", "2a", 0, 0, 0], ["Na", "8m", 0.25, 0.25, 0.2402], ["In", "2d", 0, 0, 0.5], ["Cl", "4i", 0, 0.2452, 0], ["Cl", "4j", 0, 0.2312, 0.5], ["Cl", "8o", 0.2291, 0, 0.2743]], "relaxed_in": "r²SCAN+rVV10", "starting_structure": "a calculated one, made by putting other elements into a structure from the Materials Project or the Crystallography Open Database and relaxing it with the learned potential PET-OMat"}, "values": {"band_gap_eV": 5.18, "gap_type": "indirect", "valence_top_at": "zone-boundary point k = (0, 0, 0.5)", "conduction_bottom_at": "Γ", "least_direct_gap_eV": 5.25, "least_direct_gap_at": "Γ", "band_gap_with_spin_orbit_eV": 5.17}, "ground_state": {"method": "r²SCAN+rVV10", "program": "dft", "energy_above_hull_meV_per_atom": 3, "band_gap_eV": 4.34, "magnetic_order": "none"}, "notes_on_the_results": {"notes": ["The gap with spin–orbit coupling is HSE06's, less the 0.01 eV that the coupling takes from the gap in r²SCAN on this structure."], "on_the_method": {"known_error": "In our tests on ten ionic halides to which it gave 4 to 6 eV, HSE06 was 1.1 to 2.6 eV narrower than the measured band gap."}}, "run_times": {"this_property": ["HSE06 single point with band energies (14 atoms, 3×3×3 k-mesh, bands at 6 k-points): 11 s on 16 vCPUs (AMD EPYC).", "r²SCAN single point, 2 runs (14 atoms): 10 s (36 k-points) and 20 s (128 k-points) on 4 vCPUs (Intel Xeon).", "r²SCAN single point with band energies (14 atoms, 36 k-points, bands at 52 k-points): 6 s on 16 vCPUs (AMD EPYC).", "r²SCAN single point with band energies (14 atoms, 36 k-points, bands at 16 k-points): 11 s on 4 vCPUs (Intel Xeon).", "r²SCAN+SOC single point with band energies (14 atoms, 36 k-points, with a search for the band edges over many further k-points): 18 s on 16 vCPUs (Intel Xeon).", "Together these used 12 vCPU-minutes.", "Of these, the runs added for a study of the band edges with spin–orbit coupling (methods run: r²SCAN, r²SCAN+SOC) used 9.1 vCPU-minutes.", "A calculation may also rest on runs that weren't added for it."]}}